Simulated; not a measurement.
{"material": "amorphous Si₇₈Mg₂₂ oxynitride with 78% N", "nominal_atomic_percent": {"Mg": 9.65, "N": 43.8, "O": 12.35, "Si": 34.2}, "how_its_cells_were_made": "The learned potential PET-MAD-S 1.6 cooled 6 melts of about 100 atoms (starting temperature 3700 to 3900 K) at 81 to 87 K/ps, with its pressure corrected to DFT's, to 45% of their starting temperature, and then to 300 K in a few ps. VASP, in r²SCAN+rVV10 without spin, then relaxed each glass's atoms and volume at 0 K. Springs kept the hot anions from pairing. So fast a quench leaves more disorder than a real glass has, and the composition may really crystallise or unmix.", "cell": "Number 6 of 6. One cell's values scatter about the glass's.", "atoms_in_the_cell": {"Mg": 10, "N": 44, "O": 12, "Si": 34}, "structure": {"method": "A learned potential's quench, last relaxed in r²SCAN+rVV10 by our DFT code.", "cubic_cell_side_angstrom": 10.502, "positions_angstrom": {"Mg": [[2.65, 6.77, 9.28], [5.77, 4.72, 8.59], [7.51, 5.31, 6.58], [8.72, 2.77, 0.92], [8.45, 5.82, 3.68], [6.26, 9.56, 3.22], [6.46, 1.61, 8.57], [9.66, 10.0, 2.08], [3.72, 8.58, 4.92], [2.23, 3.68, 9.94]], "N": [[8.99, 8.89, 8.89], [4.19, 10.37, 4.21], [5.22, 7.35, 4.29], [3.03, 1.97, 2.86], [0.6, 0.16, 7.71], [5.12, 7.74, 6.72], [5.64, 0.81, 2.26], [2.29, 4.11, 1.63], [8.6, 1.41, 5.27], [0.95, 2.17, 9.58], [7.91, 2.39, 2.75], [2.23, 8.26, 7.98], [2.42, 2.74, 7.46], [7.23, 3.05, 7.22], [5.17, 8.58, 9.66], [0.86, 8.9, 2.42], [7.07, 6.69, 8.29], [1.76, 8.37, 5.09], [9.22, 9.33, 5.99], [10.12, 2.64, 7.01], [1.76, 6.28, 3.37], [4.44, 3.08, 9.43], [8.37, 0.66, 8.09], [5.79, 2.21, 4.66], [4.37, 6.13, 8.46], [1.23, 9.72, 10.21], [8.87, 4.13, 4.8], [6.93, 2.28, 0.06], [2.82, 5.94, 6.19], [0.02, 7.12, 6.81], [9.45, 0.69, 0.33], [1.11, 4.39, 5.6], [2.24, 7.17, 0.7], [4.96, 1.58, 6.92], [7.64, 7.23, 0.31], [7.28, 9.91, 0.36], [3.24, 0.26, 8.75], [3.39, 9.94, 1.22], [6.52, 9.84, 5.38], [5.24, 3.39, 2.01], [7.76, 7.04, 5.41], [5.42, 4.7, 6.4], [1.41, 5.15, 8.46], [5.65, 8.27, 1.88]], "O": [[9.37, 4.99, 7.22], [8.29, 9.84, 3.43], [6.25, 4.84, 0.03], [0.1, 2.65, 3.38], [4.16, 5.92, 2.13], [9.66, 6.36, 9.38], [9.93, 7.31, 4.14], [1.02, 1.26, 1.54], [6.78, 5.89, 2.49], [8.71, 4.75, 1.2], [5.23, 0.64, 10.08], [3.43, 4.28, 4.1]], "Si": [[10.44, 5.91, 8.06], [1.63, 7.64, 6.56], [5.58, 3.32, 0.29], [5.39, 6.86, 2.7], [9.33, 7.67, 5.66], [8.34, 7.31, 9.24], [5.49, 7.44, 8.41], [8.53, 10.31, 9.75], [6.29, 7.94, 5.47], [6.39, 8.42, 0.44], [3.68, 3.56, 2.64], [3.76, 1.87, 8.21], [0.98, 7.82, 3.7], [3.89, 0.46, 2.61], [5.82, 3.05, 6.19], [8.19, 10.29, 4.99], [6.26, 2.31, 3.0], [8.54, 1.98, 6.94], [1.45, 2.49, 2.45], [9.53, 9.89, 7.56], [0.85, 1.91, 7.91], [10.03, 4.04, 6.02], [7.42, 5.64, 0.95], [2.51, 5.98, 1.85], [4.46, 6.07, 6.73], [4.11, 9.98, 10.07], [6.39, 0.8, 0.71], [8.97, 2.62, 4.01], [2.24, 5.26, 4.65], [1.81, 9.77, 8.57], [5.22, 0.66, 5.32], [2.06, 4.42, 7.06], [1.91, 8.84, 1.08], [0.6, 0.84, 0.02]]}}, "density": {"method": "The volume that VASP's r²SCAN+rVV10 gave after the learned potential's quench.", "known_error": "It was 4% from the measured density (root mean square) in 45 oxide glasses and dense films.", "g_per_cm3": 2.88}, "thermal_conductivity": {"method": "Calculated by the harmonic theory of Allen and Feldman, in r²SCAN+rVV10 without spin, by our plane-wave PAW DFT code. That relaxed the cell's atoms again at its volume, to 0.003 eV/Å, and found its force constants by perturbation theory, at 500 eV and Γ. They were interpolated to 4×4×4 wavevectors, with the long-ranged forces of the Born charges. A mode's diffusivity sums its couplings to the others by the heat flux, and we gave that sum's delta function a Gaussian's standard deviation of 1.6 meV, which is four spacings of the lower half of the modes. The modes have Bose–Einstein statistics, and the structure is frozen at every temperature. Anharmonicity, the long free paths of sound waves, any electrons' heat and a film's interfaces are left out.", "known_error": "It usually reads low, and it failed its check on films. For about 55 bulk oxide glasses at room temperature, it gave a median 0.8 of the measured value, and 0.65 to 1.1 for eight in ten. About a quarter of those were measured as diffusivities, which we multiplied by our own heat capacities. For 19 oxide and nitride films the median was 0.8 too, but that range was 0.5 to 1.6, and it predicted the changes between one laboratory's films no better than assuming none. In–Zn and In–Ga–Zn oxides read 0.45 to 0.75, and no oxide of Hf or Zr could be checked. Other temperatures are nearly unchecked, and the cold values can be much lower still, as Si₃N₄'s was at 100 K.", "cautions": ["Some of these results are doubtful; see the notes after them."], "at_300_k_w_per_m_k": 1.25, "along_x_y_and_z_at_300_k_w_per_m_k": [1.21, 1.27, 1.26], "by_temperature_w_per_m_k": {"100 K": 0.476, "150 K": 0.756, "200 K": 0.97, "250 K": 1.13, "300 K": 1.25, "400 K": 1.4, "500 K": 1.5, "600 K": 1.56}, "notes_on_the_results": {"cautions": ["In this cell, halving or doubling the Gaussian changes the value at 100 K by 14%."]}}, "dielectric_response": {"method": "Perturbation theory in r²SCAN+rVV10 by our DFT code, on a shifted 2×2×2 mesh, with the ions' part from the harmonic modes at Γ. One soft mode can dominate that part in a cell.", "known_error": "These weren't themselves checked against measurements. In 356 oxide cells both constants were a median 2% above those of a method in VASP, whose static constant erred by about 25% against measured oxides. That one was 1.6 to 1.8 times too high for five of nine films with much La or Zr, and only 0.4 to 0.6 of the four highest measured constants, those of Nb₂O₅, SrTa₂O₆, LaLuO₃ and a bismuth borate.", "electronic_dielectric_constant": 3.69, "static_dielectric_constant": 9.37, "mean_born_charges_e": {"Mg": 2.04, "N": -2.37, "O": -1.99, "Si": 3.18}}, "run_times": ["r²SCAN+rVV10 relaxation, perturbation theory with a field and Allen–Feldman sums in our DFT code (100 atoms): 341 s on 16 vCPUs (AMD EPYC)."]}